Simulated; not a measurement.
{"formula": "EuFe2As2", "space_group": "I4/mmm", "property": "magnetic ground state among collinear orders", "method": {"name": "r²SCAN", "program": "dft", "known_error": "On metals of V to Ni other than oxides and halides in our tests, it told rightly whether a magnet has a net moment or is an antiferromagnet in 82 of 96, made strong magnets' net moments 14% too large on average, and gave moments to 13 of 22 that have no magnetic order. Its competing phases and elements may have used one too. Put on one zero, their energies agreed within 0.13 meV per atom in nine of ten, but about one magnetic run in fifty ended in another state."}, "notes": ["The moments are spins alone, and a site's is that within a sphere whose radius is about 0.4 of its atom's shortest bond.", "r²SCAN can make the volume of a compound of divalent Eu 5% too small.", "r²SCAN puts europium's filled 4f states too high, which often closes a gap.", "In square sheets of Fe in tetrahedra, r²SCAN gives moments that are too large, and often a gap. Real crystals with such sheets are mostly metals, with smaller moments or, as in FeSe and LiFeAs, no magnetic order.", "r²SCAN can give a metal moments that are too large, or that the real one lacks, and can choose the wrong order."], "caution": "Some of these results are doubtful; see the notes after them.", "structure": {"cell": {"a": 3.932, "c": 12.344}, "sites": [["Eu", "2a", 0, 0, 0], ["Fe", "4d", 0, 0.5, 0.25], ["As", "4e", 0, 0, 0.3648]], "relaxed_in": "r²SCAN", "starting_structure": "a measured one from the Crystallography Open Database"}, "values": {"magnetic_order": "antiferromagnetic", "kind_of_order_is_decided_in_this_method": true, "net_moment_μB_per_formula_unit": 0.0, "site_moments_μB": {"Eu": [6.83, -6.83], "Fe": [2.8, -2.8]}, "list_of_orders": [{"order": "the ground state's order (spins opposed in half of the Fe–Fe pairs at 2.71 Å, all at 3.83 Å, all at 6.28 Å and half of the Eu–Fe pairs at 3.68 Å)", "energy_meV_per_magnetic_atom": -9.0}, {"order": "parallel spins", "energy_meV_per_magnetic_atom": 0}, {"order": "spins opposed in half of the Fe–Fe pairs at 2.71 Å, all at 3.83 Å, none at 6.28 Å and half of the Eu–Fe pairs at 3.68 Å", "energy_meV_per_magnetic_atom": 4.1}, {"order": "Eu opposed to Fe (spins opposed in none of the Fe–Fe pairs at 2.71 Å, none at 3.83 Å, none at 6.28 Å and all of the Eu–Fe pairs at 3.68 Å)", "energy_meV_per_magnetic_atom": 37}, {"order": "spins opposed in all of the Fe–Fe pairs at 2.71 Å, none at 3.83 Å, none at 6.28 Å and half of the Eu–Fe pairs at 3.68 Å", "energy_meV_per_magnetic_atom": 120}]}, "measured": ["The measured magnetic order of its Fe atoms is antiferromagnetic, with the Eu moments in an A-type pattern, at 10 K, by polarised neutron diffraction, on a single crystal (Herrero-Martín et al., arXiv:0906.1508, 2009).", "The measured ordered moment of its Eu atoms is 6.8 μB, in the orthorhombic phase that it takes on cooling (quoted by Terashima et al., arXiv:1008.2029, 2010).", "The measured ordered moment of its Fe atoms is 0.99 μB, in the orthorhombic phase that forms on cooling, by neutron diffraction, on a single crystal (quoted by Komędera et al., Scientific Reports, 2021).", "A real order can be non-collinear, or repeat over a longer distance than any of the few arrangements that are calculated.", "An ordered moment that is measured by neutrons includes the orbital part, and in an antiferromagnet is lowered by zero-point fluctuations of the spins, while a calculated one is the spin within a sphere.", "Measured on EuFe2As2 (Fmmm): saturation moment per atom 1.4 μB (in a saturating field, along c, 2 K, SQUID magnetometry)."], "ground_state": {"method": "r²SCAN", "program": "dft", "energy_above_hull_meV_per_atom": 0}, "notes_on_the_results": {"notes": ["By their coarse meshes of k-points, the list's energies can be several meV off.", "Fe spins are opposed in half of the Fe–Fe pairs at 2.78 Å and in all at 3.93 Å. Eu spins are opposed in all of the Eu–Eu pairs at 3.93 Å and in none at 5.56 Å.", "This is the lowest state found from nine collinear starts. The list's distances and energies, per Eu or Fe atom, are from rougher runs with fewer k-points, on the structure relaxed from parallel spins. With the two compared states relaxed and with the full k-points, this state lies 59 meV per Eu or Fe atom below parallel spins. The list leaves out further states, from +16.0 up.", "In its magnetic order, a distortion strains the crystal by up to 2.0%, which is averaged out in the structure that is given."]}}